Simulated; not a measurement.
{"formula": "Zr2CuSi4", "space_group": "Cmcm", "property": "plasma frequency and Fermi velocity", "method": {"name": "r²SCAN", "program": "The DFT code and BoltzTraP2 26.3.1", "known_error": "In our tests on 28 metals, its plasma frequencies missed the measured ones by 13% in the median and were mostly too high, most of all in the magnets Fe and FeSn, at 1.7 and 2.6 times the measured."}, "notes": ["BoltzTraP2 interpolated the bands from 1134 irreducible k-points. The sums over the Fermi surface are at 300 K, without spin–orbit coupling. The plasma frequency is Drude's, unscreened. All electrons are taken to have one mean free path λ, which isn't calculated. Correlations that make electrons heavier are left out."], "values": {"plasma_frequency_eV": 3.34, "rms_fermi_velocity_1e5_m_per_s": 5.17, "resistivity_times_mean_free_path_1e-16_ohm_m2": 24.2, "lowest_plasma_frequency_eV": 2.13, "highest_plasma_frequency_eV": 3.97, "resistivity_times_mean_free_path_along_best_axis_1e-16_ohm_m2": 17.6, "resistivity_times_mean_free_path_along_worst_axis_1e-16_ohm_m2": 51.7}, "structure": {"cell": {"a": 3.692, "b": 32.984, "c": 3.678}, "sites": [["Zr", "4c", 0, 0.047, 0.25], ["Zr", "4c", 0, 0.3232, 0.25], ["Cu", "4c", 0, 0.75, 0.25], ["Si", "4c", 0, 0.2043, 0.25], ["Si", "4c", 0, 0.4765, 0.25], ["Si", "4c", 0, 0.6125, 0.25], ["Si", "4c", 0, 0.8872, 0.25]], "relaxed_in": "r²SCAN", "starting_structure": "a calculated one from the Materials Project"}, "ground_state": {"method": "r²SCAN", "program": "dft", "energy_above_hull_meV_per_atom": 6, "magnetic_order": "none"}, "notes_on_the_results": {"notes": ["The plasma frequency is 3.97 eV along a, 3.64 along c and 2.13 along b, with a root mean square of 3.34.", "The resistivity times λ is 17.6 × 10⁻¹⁶ Ω m² along a, 20.9 along c and 51.7 along b, with a harmonic mean of 24.2."]}, "run_times": {"this_property": ["r²SCAN single point with band energies, 7 runs (14 atoms, 216 k-points): from 8 s (bands at 75 k-points) to 98 s (bands at 1,134 k-points) on 16 vCPUs, summing to 3.0 min.", "BoltzTraP2, band interpolation and Boltzmann transport, 4 runs (14 atoms): from 3 s (6 bands, 75 irreducible k-points) to 7 s (7 bands, 1,134 irreducible k-points) on 4 vCPUs (Intel Xeon), summing to 16 s.", "Together these used 49 vCPU-minutes."]}}